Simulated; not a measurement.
{"formula": "BaGa4O7", "space_group": "Pmn2_1", "property": "point defect", "of": {"defect": "Sn on Ga's site", "site": ["Ga", "4b", 0.1172, 0.6782, 0.4955]}, "method": {"name": "r²SCAN supercell at one k-point, searched from several starting structures in PBEsol, corrected for its size, and set against HSE06's band edges", "program": "VASP 6.6.1, with our DFT code for the band edges and the permittivity, and pydefect 0.10.1 for the correction"}, "notes": ["The remaining notes are on the crystal's structure and ground state.", "The gap in r²SCAN is typically 20 to 30% too narrow, by our tests."], "caution": "Some of these results are doubtful; see the notes after them.", "structure": {"cell": {"a": 13.109, "b": 5.237, "c": 4.985}, "sites": [["Ba", "2a", 0, 0.1772, 0], ["Ga", "4b", 0.1172, 0.6782, 0.4955], ["Ga", "4b", 0.249, 0.1871, 0.4841], ["O", "2a", 0, 0.8244, 0.3799], ["O", "4b", 0.1265, 0.7232, 0.8597], ["O", "4b", 0.1282, 0.3399, 0.4109], ["O", "4b", 0.2319, 0.8505, 0.3551]], "relaxed_in": "r²SCAN", "starting_structure": "a calculated one from the Alexandria database"}, "values": {"host_band_gap_eV": 4.58, "stable_charges": null, "transition_levels": [{"charges": "+1/0", "above_valence_band_eV": null, "below_conduction_band_eV": null}, {"charges": "0/-1", "above_valence_band_eV": null, "below_conduction_band_eV": null}], "formation_energy_with_fermi_level_at_valence_band_top_eV": {"+1": -2.18, "0": null, "-1": 5.47}, "formation_energy_with_fermi_level_in_mid_gap_eV": 0.11, "growth_for_these_energies": {"favours_the_defect": "most", "chemical_potentials_from_elements_at_0_K_eV": {"Sn": 0.0, "Ga": -1.02}, "in_equilibrium_with": ["the phases into which the crystal would decompose, in its place", "elemental Sn", "solid Ba₂Ga₆O₁₁ from the Materials Project", "solid BaGa₁₂O₁₉ from the Materials Project", "solid SnO₂ from the Materials Project"]}, "unpaired_electrons": {"+1": 0, "0": 1, "-1": 0}}, "ground_state": {"method": "r²SCAN", "program": "our DFT code", "energy_above_hull_meV_per_atom": 37, "magnetic_order": "none"}, "notes_on_the_results": {"notes": ["Charges from +1 to −1 were calculated, in a supercell of 96 atoms whose images lie 10.5 Å apart. There, at one mean-value k-point, away from Γ, VASP relaxed 13 defect structures with PBEsol, and then, with r²SCAN, the best at each charge that the defect held. A relaxation stops, often at its first step in the second functional, once it is predicted to gain under 4 meV more in the first or 8 meV in the second, and that gain is counted. One that runs out of steps may have up to 50 meV left. The size correction (after Kumagai and Oba) uses a static permittivity of 10.8 to 15.2 by axis. Of two sites it is on the one that is lowest at a charge of +1, by 0.24 eV in PBEsol. Its other charges were started only there, and on another site its levels may differ.", "Aligned by the mean electrostatic potential, HSE06's valence-band top lies 0.78 eV below r²SCAN's, and its conduction-band bottom 0.35 eV above r²SCAN's, whose gap is 3.45 eV with the supercell's settings. Unless it is said below, a deep level stays put while those edges move, so its depth changes by that edge's shift.", "The charges' crossing (+1/−1) lies 3.83 eV above the valence-band top.", "At a charge of +1, it has 4 O at 1.95 to 2.03 Å, where Ga had 4 O at 1.81 to 1.89 Å, and lies 0.4 Å off the site. At a charge of −1, it has 3 O at 2.02 to 2.08 Å, where Ga had 4 O at 1.81 to 1.89 Å (of which 1 O is now 3.12 Å away), and lies 0.4 Å off the site, and one O atom has moved 1.6 Å away from the defect's site. At a charge of 0 the defect has the localised electron. 34% of its orbital is on one Sn, with 46% in all on four O nearby. The Sn's 5 bonds to O, of 1.95 to 2.47 Å, lengthen by between 0.02 and 0.36 Å.", "These energies put the crystal 31 meV per atom above its competing phases of other formulas, so it is taken as level with them, which narrows the chemical potentials' range or fixes them.", "The following capture's numbers are only for information, and aren't settled, since the energy of one of its two charges isn't. At a charge of 0 the defect can capture a hole from the valence-band top, which frees 3.62 eV. The atoms then move, by 4.9 amu^½ Å in mass-weighted distance, and give 1.43 eV to phonons, so the emission peaks at 2.19 eV. Of that relaxation, 0.38 eV is the correction for the cell's size, mostly for the ions' polarisation beyond it. The motion and its forces are only those within the cell. By the forces that set off that motion, the phonons' mean energy is 56 meV, and so the Huang–Rhys factor is 26. That makes the band 0.66 eV wide at half its height in the cold, and 0.75 eV at 300 K. The two states' parabolas cross 0.84 eV up, which is the classical barrier to capture without light. Any error in HSE06's gap passes into these energies.", "At a charge of 0 the electron is loosely trapped. In our tests such ones came out up to 1.1 eV deeper than in HSE06, so that charge's energy and levels aren't settled.", "These numbers aren't settled, and are only for information. The charges that came out stable are +1, 0 and −1. With the Fermi level at the valence-band top, the formation energy came out at 1.44 eV at a charge of 0. A localised carrier's energy is from an orbital of the distorted cell without it, and moves with its band edge from r²SCAN to HSE06. Counted from the valence-band top, the runs put the level (+1/0) at 3.62 eV and the level (0/−1) at 4.03 eV.", "O₂ is taken as no richer than at 1000 K and 1 bar, and all else is at 0 K. With the Fermi level less than 2.18 eV above the valence-band top its energy is below zero, so it would form until it had pushed the Fermi level back.", "Only the nearest neighbours are listed, so longer bonds may be left out. HSE06 often makes so wide a gap too narrow, by a few tenths of an eV or, in the widest, by over 2 eV, so levels may lie further from one edge or both than is given, and one just inside the true gap may be missed. The edges' error also passes into the formation energies of charged states, and of those with a shallow or localised carrier.", "The remaining notes are on the crystal's structure and ground state.", "The crystal lies 37 meV per atom above another structure of this formula, one built by analogy with a form of BaFe₄O₇, in space group P6_3/m."], "on_the_method": {"known_error": "Twenty donors' levels were 0.15 eV from measured ones on average, but the seven deeper than 0.1 eV were 0.4 off and the worst 1.4; formation energies were 0.5 eV off for Schottky and Frenkel pairs, nearly all in halides, and a like calculation of neutral oxygen vacancies was 0.8 eV off."}}, "run_times": {"this_property": ["Our DFT code, r²SCAN single point (24 atoms, 32 k-points): 17 s on 4 vCPUs (AMD EPYC).", "Our DFT code, HSE06 single point (24 atoms, 18 k-points): 84 s on 16 vCPUs (AMD EPYC).", "Our DFT code, r²SCAN single point with band energies (24 atoms, 64 k-points, bands at 4 k-points): 24 s on 4 vCPUs (AMD EPYC).", "Our DFT code, r²SCAN DFPT Γ-point phonons, permittivity and Born charges with their ground state (24 atoms, 32 k-points, further k-points of its own for the field's response): 2.0 min on 16 vCPUs (AMD EPYC).", "pydefect, finite-size charge corrections, 18 runs: 2 to 6 s each on 4 vCPUs (AMD EPYC), summing to 58 s.", "Its runs, timed or not, include those on the perfect crystal, and any on an element, but not those behind its hull of competing phases."]}}